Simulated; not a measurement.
{"series": "Knocking Mo, kicked with one shared ligand, off bare Mo(110), along the normal, after a modification (added Br)", "what_changes": "the coverage, and with it the site", "about": "These values are gathered from the members' own records, and the series may have further members that aren't given here. A pair of members is compared in the methods that have both. The methods disagree on it if two put it in opposite orders, each by more than any stated margin, and it's otherwise too close to tell if one is within that margin. Signs are counted likewise. A percentage is null where the mean size is within the margin. Agreement between methods doesn't show that they're right.", "quantities": [{"quantity": "the least kick that takes it off, in eV", "methods_and_checks": ["Molecular dynamics in r²SCAN in VASP, on few k-points, with each threshold found to within 3%. Where surfaces are compared, each has one site, chosen for its few bonds to the host, and beside a foreign atom if any is. It needn't be the easiest site. A group's atoms all get the same velocity, and the threshold for a recoil of just one of them could be quite different. A sample was searched again in other functionals. Three thresholds in r²SCAN were checked against electron-beam damage. A threshold's largest part is the energy to free an atom, which was checked by 24 elements' cohesive energies, without zero-point or spin–orbit terms. In r²SCAN those are a mean of 0.36 eV (6%) off, and the differences between elements 0.51 eV (25%), of which 94% have the right sign. The three thresholds meet the marks that were set beforehand, but those differences miss theirs, of 20%, so a comparison between elemental solids is rough."], "members": [{"member": "1 in the cell, or 1.2 per nm²: MoBr from atom 59, with 12 bonds to Mo", "r²SCAN": 9.22}, {"member": "3 in the cell, or 3.6 per nm²: MoBr from atom 49, with 12 bonds to Mo", "r²SCAN": 9.49}, {"member": "4 in the cell, or 4.8 per nm²: MoBr from atom 41, with 12 bonds to Mo", "r²SCAN": 9.38}, {"member": "6 in the cell, or 7.2 per nm²: MoBr from atom 52, with 13 bonds to Br and Mo", "note": "It probably has to squeeze past another atom.", "r²SCAN": 11.0}]}, {"quantity": "the frozen removal energy, in eV", "methods_and_checks": ["In VASP, on few k-points. The energy to take the kicked atoms far away with every atom frozen, theirs and the slab's, as single points on the r²SCAN structure. The slab and the free atoms are each neutral, and each the lowest that a few starting spins led to. The other methods start from r²SCAN's electronic states, and only rVV10 has long-range dispersion. Nothing relaxes, so it's more than a desorption energy. It can't be measured."], "members": [{"member": "1 in the cell, or 1.2 per nm²: MoBr from atom 59, with 12 bonds to Mo", "r²SCAN": 8.3, "r²SCAN+rVV10": 8.86, "PBEsol": 9.89, "RPBE": 7.53}, {"member": "3 in the cell, or 3.6 per nm²: MoBr from atom 49, with 12 bonds to Mo", "r²SCAN": 8.35, "r²SCAN+rVV10": 8.93, "PBEsol": 9.93, "RPBE": 7.57}, {"member": "4 in the cell, or 4.8 per nm²: MoBr from atom 41, with 12 bonds to Mo", "r²SCAN": 8.43, "r²SCAN+rVV10": 9.04, "PBEsol": 10.03, "RPBE": 7.61}, {"member": "6 in the cell, or 7.2 per nm²: MoBr from atom 52, with 13 bonds to Br and Mo", "r²SCAN": 8.11, "r²SCAN+rVV10": 8.76, "PBEsol": 9.85, "RPBE": 7.21}], "agreement": {"margin": 0.1, "all methods": {"on_each_member's_sign": {"agree": 4, "disagree": 0}, "on_each_pair's_order": {"agree": 1, "disagree": 0, "too_close_to_tell": 5}}, "r²SCAN+rVV10 against r²SCAN": {"on_each_member's_sign": {"agree": 4, "disagree": 0}, "on_each_pair's_order": {"agree": 3, "disagree": 0, "too_close_to_tell": 3}, "mean_difference": 0.6, "mean_absolute_difference_as_percent_of_the_mean_size": 7.2, "mean_absolute_difference_in_changes_between_members_as_percent_of_their_mean_size": 29.7}, "PBEsol against r²SCAN": {"on_each_member's_sign": {"agree": 4, "disagree": 0}, "on_each_pair's_order": {"agree": 2, "disagree": 0, "too_close_to_tell": 4}, "mean_difference": 1.63, "mean_absolute_difference_as_percent_of_the_mean_size": 19.6, "mean_absolute_difference_in_changes_between_members_as_percent_of_their_mean_size": 48.5}, "RPBE against r²SCAN": {"on_each_member's_sign": {"agree": 4, "disagree": 0}, "on_each_pair's_order": {"agree": 3, "disagree": 0, "too_close_to_tell": 3}, "mean_difference": -0.817, "mean_absolute_difference_as_percent_of_the_mean_size": 9.9, "mean_absolute_difference_in_changes_between_members_as_percent_of_their_mean_size": 42.6}}}]}